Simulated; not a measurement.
{"material": "amorphous SiO₂/largely crystalline HfO₂ with an oxide layer of 75% Sn and 25% Ag", "family": "dipole layers between amorphous silica and largely crystalline hafnia", "design": {"dopant": "Sn", "codopant": "Ag", "share": 25}, "added_cations_1e14_per_cm2": {"Ag": 1.81, "Sn": 5.44}, "method": "Learned potentials made this structure. NEP89 quenched the two films, and PET-MAD relaxed them, and then, with every mass set to 25 u, melted the middle of the stack at 5000 K, held it at 3200 K for 4.5 ps, cooled it to 1400 K in 9 ps and then to 100 K, and relaxed it. r²SCAN at 500 eV (PAW, Γ point, dipole correction) then relaxed it for up to 12 steps, towards 0.12 eV/Å. Atoms tagged 0 stayed where the potentials put them, and those tagged 2 moved as one body. The undoped stacks' and crystalline oxides' values were calculated beforehand in the DFT code, with the same PAW files. A threshold shift is the vacuum step of a blank, which is the same stack with a layer of HfO₂, less this stack's.", "check_against_measurements": "This method missed its check: for six elements, differences between mean shifts were 0.32 V off, where 0.25 was allowed and predicting no change gives 0.44. That supports a large change's direction, and not its size. The other quantities are unchecked. No measured shift was compared for Ag. No measured shift was compared for Sn.", "limits": "There is no silicon channel, gate metal or fixed charge, and the layer was put at the interface by hand. The potentials have no explicit long-range electrostatics. PET-MAD's energies favour large dipoles more than r²SCAN's do, so it probably exaggerates differences between layers. The slab's free faces can set its gap. The melt's height is fixed by an assumed volume for each oxide, which the added thickness mostly repeats.", "note": "This is one small glass. Its step scatters from glass to glass by 0.6 to 1.2 V, depending on the layer, so only the mean of many is a prediction. A state's shares are as the DFT code divides it among the atoms, and another division would give other shares.", "zero_of_the_shifts": "The blank only adds HfO₂ to HfO₂, which should shift nothing, yet its vacuum step lies 0.26 ± 0.05 V from that of the stack with no layer, for an unknown cause. So the zero of these shifts is unsure by about that much, and those from the blank were mostly more negative than the measured ones. This layer's mean shift is negative from the blank and positive from the stack with no layer, so the calculation doesn't show which way it moves a threshold.", "threshold_shift_of_all_cells_V": {"mean": -0.268, "standard_error": 0.071, "cells": 116, "mean_from_the_stack_with_no_layer": 0.018}, "r2SCAN": {"vacuum_step_hafnia_less_silica_eV": -1.392, "slab_gap_eV": 1.145, "highest_filled_state_shares": {"Si": 0.02, "O": 0.4, "Hf": 0.0, "Sn": 0.01, "Ag": 0.56}, "lowest_empty_state_shares": {"Si": 0.03, "O": 0.56, "Hf": 0.04, "Sn": 0.28, "Ag": 0.08}, "threshold_shift_V": -0.213, "largest_force_left_eV_per_angstrom": 0.113, "dopants": {"Ag": {"effective_coordination_number": 3.0, "oxygen_bond_angstrom": 2.299, "share_of_its_oxygens_on_Si": 0.83, "share_of_its_oxygens_on_Hf": 0.17}, "Sn": {"effective_coordination_number": 5.19, "oxygen_bond_angstrom": 2.052, "share_of_its_oxygens_on_Si": 0.38, "share_of_its_oxygens_on_Hf": 0.65}}, "Si_O_Si_bridges": 41, "oxygens_on_one_Si": 14, "O_O_bonds": 0}, "structure_from_the_learned_potentials": {"cell_angstrom": [10.5, 10.5, 29.0], "elements": "Si Si O O Si O O Si O Si Si Si O O O O Si Si O O O O Si O O O O O Si O Si O O O O O Si O Si O Si O O O O O O O O O Si O Si Si Si Si O Si O O O O O Si Si O O O O O O Si O Hf O Hf O O O O O O O O O Hf O Hf Hf O O O O O O Hf Hf O Hf Hf O O O O O O Hf Hf O Hf Hf Hf O O Hf O Hf O O Hf O Hf O O Hf Hf O Hf O O O O O O Hf O O O O Hf O Hf O O O Sn O Ag Ag Sn O O O Sn O O Sn O Sn O O O O Sn O", "tags": "011000010001101000101101010110100101011010111000000101110001111011010101222121111121211212211212111121122221112122212222222212112221112211221111111111111111111111111", "positions_angstrom": [[4.136, 7.156, 6.5], [7.379, 8.886, 13.182], [7.703, 2.721, 11.333], [8.192, 3.64, 8.818], [0.783, 10.255, 6.152], [3.46, 0.611, 9.184], [5.888, 6.121, 8.718], [6.107, 4.342, 14.405], [10.328, 5.417, 8.097], [1.398, 2.364, 6.645], [1.23, 7.497, 6.071], [5.971, 0.256, 18.012], [8.516, 9.922, 12.581], [1.045, 3.868, 6.221], [3.058, 2.529, 10.682], [9.166, 0.664, 9.017], [3.33, 0.616, 7.576], [4.938, 7.411, 9.115], [2.299, 0.412, 19.161], [4.761, 0.127, 7.037], [2.719, 0.351, 16.315], [4.723, 7.149, 19.8], [5.347, 4.935, 7.696], [4.158, 0.791, 14.027], [4.253, 4.158, 8.606], [7.328, 5.147, 13.689], [7.31, 9.97, 7.253], [1.438, 6.627, 10.001], [8.317, 5.93, 12.691], [4.71, 5.647, 6.381], [8.607, 3.689, 10.406], [0.608, 2.029, 8.026], [0.932, 1.259, 5.516], [1.104, 0.814, 10.363], [3.703, 7.352, 8.059], [5.424, 3.668, 10.818], [5.804, 9.42, 7.321], [3.428, 10.474, 11.694], [10.314, 5.804, 15.104], [8.168, 1.87, 6.871], [10.48, 1.576, 9.441], [9.794, 10.191, 6.748], [7.671, 7.412, 12.433], [7.645, 8.693, 14.754], [3.085, 4.937, 10.932], [0.265, 6.257, 5.628], [1.03, 7.616, 7.7], [5.348, 8.243, 6.253], [2.071, 10.156, 7.17], [5.714, 8.797, 8.825], [7.937, 3.423, 7.245], [10.071, 2.896, 10.365], [8.584, 0.428, 7.495], [2.745, 0.919, 10.566], [3.961, 3.813, 10.178], [2.742, 6.539, 10.936], [6.418, 3.913, 7.068], [10.377, 4.962, 6.534], [2.784, 7.264, 5.643], [4.15, 7.292, 10.523], [2.417, 6.908, 12.447], [8.664, 5.089, 11.292], [5.832, 3.138, 13.352], [0.256, 6.779, 8.865], [4.777, 0.169, 12.664], [9.717, 6.034, 13.578], [2.973, 2.084, 6.947], [9.446, 7.458, 9.39], [0.846, 8.879, 5.301], [1.416, 6.238, 14.879], [8.918, 4.305, 6.29], [6.179, 2.678, 11.853], [3.552, 0.213, 23.635], [10.172, 7.211, 22.172], [6.038, 1.962, 21.872], [8.757, 5.389, 19.539], [6.035, 5.46, 21.879], [4.962, 5.169, 17.942], [5.043, 9.328, 18.32], [0.903, 1.967, 16.134], [7.717, 8.409, 17.625], [10.474, 5.291, 18.262], [0.786, 8.959, 21.879], [0.806, 9.338, 12.398], [0.784, 5.462, 21.885], [0.89, 7.156, 18.351], [5.305, 1.82, 18.219], [2.259, 1.962, 23.264], [3.452, 6.027, 15.774], [8.8, 3.71, 23.64], [8.761, 1.966, 21.676], [7.341, 0.219, 18.908], [9.746, 0.174, 20.015], [3.514, 1.968, 21.68], [2.725, 3.762, 15.84], [10.171, 3.711, 22.169], [3.704, 1.963, 19.618], [9.802, 6.922, 16.164], [1.198, 3.805, 17.39], [0.962, 0.266, 17.6], [6.036, 8.96, 21.876], [9.872, 3.722, 20.14], [7.512, 5.562, 17.881], [3.512, 8.959, 21.683], [3.55, 3.711, 23.638], [8.758, 5.46, 21.683], [2.258, 5.46, 23.268], [3.409, 9.019, 19.562], [4.592, 0.208, 20.174], [8.655, 8.947, 19.47], [2.257, 8.96, 23.267], [2.656, 1.873, 14.955], [8.8, 0.214, 23.63], [8.799, 7.211, 23.642], [7.507, 8.959, 23.264], [9.972, 7.245, 19.918], [10.175, 0.211, 22.163], [6.359, 3.71, 23.689], [3.509, 5.46, 21.682], [7.508, 1.962, 23.26], [3.549, 7.21, 23.637], [4.924, 0.212, 22.165], [6.361, 0.213, 23.69], [1.109, 3.709, 23.696], [3.532, 5.388, 19.442], [7.506, 5.46, 23.267], [4.626, 3.745, 20.116], [8.938, 2.043, 19.472], [1.112, 0.212, 23.69], [1.109, 7.213, 23.699], [6.358, 7.212, 23.692], [10.316, 8.941, 17.994], [0.185, 2.081, 18.338], [2.361, 5.776, 17.552], [4.921, 3.711, 22.164], [8.761, 8.957, 21.681], [3.167, 8.106, 14.924], [2.404, 8.719, 17.73], [0.787, 1.963, 21.876], [4.921, 7.209, 22.166], [7.451, 7.266, 19.847], [6.202, 7.073, 18.237], [2.472, 3.512, 18.899], [9.46, 0.286, 16.601], [0.203, 9.248, 14.91], [10.267, 0.198, 13.439], [4.806, 7.371, 16.625], [9.328, 8.905, 10.803], [1.214, 3.454, 12.178], [6.475, 3.731, 17.805], [6.527, 3.667, 15.798], [5.67, 1.17, 11.75], [10.216, 4.276, 15.686], [4.091, 9.284, 16.323], [5.816, 9.401, 12.919], [4.79, 5.262, 14.578], [9.034, 8.822, 16.154], [7.442, 3.625, 19.587], [1.539, 8.069, 13.748], [8.235, 2.61, 17.485], [5.771, 0.009, 16.391], [9.103, 1.713, 14.032], [1.37, 1.572, 13.479], [9.323, 2.214, 15.896], [2.222, 7.152, 19.802]]}, "structure_after_r2SCAN": {"cell_angstrom": [10.5, 10.5, 29.0], "elements": "Si Si O O Si O O Si O Si Si Si O O O O Si Si O O O O Si O O O O O Si O Si O O O O O Si O Si O Si O O O O O O O O O Si O Si Si Si Si O Si O O O O O Si Si O O O O O O Si O Hf O Hf O O O O O O O O O Hf O Hf Hf O O O O O O Hf Hf O Hf Hf O O O O O O Hf Hf O Hf Hf Hf O O Hf O Hf O O Hf O Hf O O Hf Hf O Hf O O O O O O Hf O O O O Hf O Hf O O O Sn O Ag Ag Sn O O O Sn O O Sn O Sn O O O O Sn O", "tags": "011000010001101000101101010110100101011010111000000101110001111011010101222121111121211212211212111121122221112122212222222212112221112211221111111111111111111111111", "positions_angstrom": [[4.136, 7.156, 6.5], [7.262, 8.814, 13.063], [7.71, 2.616, 11.285], [8.192, 3.64, 8.818], [0.783, 10.255, 6.152], [3.46, 0.611, 9.184], [5.888, 6.121, 8.718], [5.977, 4.296, 14.252], [10.328, 5.417, 8.097], [1.398, 2.364, 6.645], [1.23, 7.497, 6.071], [5.809, 0.202, 17.816], [8.371, 9.897, 12.513], [1.045, 3.868, 6.221], [3.036, 2.508, 10.682], [9.166, 0.664, 9.017], [3.33, 0.616, 7.576], [4.938, 7.411, 9.115], [2.135, 0.35, 18.965], [4.761, 0.127, 7.037], [2.593, 0.306, 16.15], [4.545, 7.091, 19.58], [5.347, 4.935, 7.696], [4.08, 0.757, 13.928], [4.253, 4.158, 8.606], [7.212, 5.122, 13.596], [7.31, 9.97, 7.253], [1.461, 6.551, 9.955], [8.19, 5.914, 12.596], [4.71, 5.647, 6.381], [8.589, 3.641, 10.392], [0.608, 2.029, 8.026], [0.932, 1.259, 5.516], [1.076, 0.794, 10.339], [3.703, 7.352, 8.059], [5.452, 3.564, 10.72], [5.804, 9.42, 7.321], [3.359, 10.409, 11.642], [10.197, 5.779, 14.978], [8.168, 1.87, 6.871], [10.472, 1.577, 9.431], [9.794, 10.191, 6.748], [7.516, 7.362, 12.279], [7.54, 8.55, 14.623], [3.145, 4.914, 10.942], [0.265, 6.257, 5.628], [1.03, 7.616, 7.7], [5.348, 8.243, 6.253], [2.071, 10.156, 7.17], [5.714, 8.797, 8.825], [7.937, 3.423, 7.245], [10.07, 2.886, 10.362], [8.584, 0.428, 7.495], [2.704, 0.9, 10.546], [3.968, 3.773, 10.161], [2.752, 6.501, 10.901], [6.418, 3.913, 7.068], [10.377, 4.962, 6.534], [2.784, 7.264, 5.643], [4.145, 7.288, 10.517], [2.363, 6.852, 12.397], [8.584, 5.042, 11.246], [5.772, 3.057, 13.234], [0.256, 6.779, 8.865], [4.708, 0.106, 12.585], [9.574, 6.088, 13.486], [2.973, 2.084, 6.947], [9.448, 7.429, 9.4], [0.846, 8.879, 5.301], [1.294, 6.177, 14.728], [8.918, 4.305, 6.29], [6.174, 2.567, 11.763], [3.365, 0.153, 23.423], [9.985, 7.15, 21.96], [5.851, 1.901, 21.66], [8.605, 5.326, 19.337], [5.849, 5.4, 21.667], [4.79, 5.111, 17.724], [4.895, 9.268, 18.126], [0.77, 1.906, 15.936], [7.576, 8.345, 17.44], [10.327, 5.219, 18.084], [0.6, 8.899, 21.667], [0.714, 9.294, 12.263], [0.598, 5.401, 21.673], [0.722, 7.099, 18.138], [5.141, 1.762, 18.012], [2.072, 1.901, 23.052], [3.324, 5.952, 15.605], [8.614, 3.649, 23.428], [8.575, 1.906, 21.464], [7.18, 0.17, 18.707], [9.576, 0.117, 19.812], [3.328, 1.908, 21.468], [2.598, 3.715, 15.671], [9.985, 3.65, 21.957], [3.538, 1.906, 19.414], [9.755, 6.903, 16.071], [1.039, 3.744, 17.211], [0.822, 0.205, 17.402], [5.85, 8.9, 21.664], [9.7, 3.658, 19.928], [7.353, 5.496, 17.699], [3.326, 8.898, 21.471], [3.363, 3.65, 23.426], [8.572, 5.4, 21.471], [2.071, 5.399, 23.056], [3.244, 8.954, 19.358], [4.43, 0.15, 19.956], [8.486, 8.894, 19.28], [2.071, 8.899, 23.055], [2.543, 1.831, 14.792], [8.614, 0.153, 23.418], [8.612, 7.15, 23.43], [7.32, 8.899, 23.052], [9.79, 7.184, 19.696], [9.988, 0.151, 21.951], [6.173, 3.649, 23.477], [3.322, 5.4, 21.47], [7.322, 1.901, 23.048], [3.362, 7.15, 23.425], [4.738, 0.151, 21.953], [6.175, 0.152, 23.478], [0.922, 3.649, 23.484], [3.358, 5.332, 19.232], [7.32, 5.399, 23.055], [4.459, 3.688, 19.9], [8.776, 1.98, 19.262], [0.925, 0.151, 23.478], [0.922, 7.152, 23.487], [6.172, 7.151, 23.48], [10.169, 8.91, 17.819], [0.028, 2.026, 18.133], [2.202, 5.721, 17.365], [4.734, 3.65, 21.952], [8.574, 8.896, 21.469], [3.034, 8.066, 14.771], [2.252, 8.66, 17.523], [0.6, 1.902, 21.664], [4.735, 7.148, 21.954], [7.261, 7.223, 19.665], [6.054, 7.018, 18.045], [2.318, 3.45, 18.699], [9.288, 0.245, 16.424], [0.097, 9.238, 14.781], [10.169, 0.163, 13.27], [4.669, 7.319, 16.434], [9.146, 8.971, 10.676], [1.236, 3.542, 12.114], [6.306, 3.669, 17.628], [6.353, 3.617, 15.65], [5.635, 1.069, 11.662], [10.066, 4.244, 15.517], [3.944, 9.228, 16.146], [5.698, 9.318, 12.851], [4.651, 5.205, 14.377], [8.917, 8.78, 15.998], [7.269, 3.547, 19.396], [1.404, 8.025, 13.615], [8.094, 2.579, 17.284], [5.612, -0.053, 16.199], [9.026, 1.691, 13.851], [1.291, 1.52, 13.298], [9.195, 2.162, 15.719], [2.041, 7.096, 19.603]]}, "run_times": ["melt and quench of 2 cells with the learned potential PET-MAD, 64 runs (165 atoms): 2,189 to 5,012 s each on 4 vCPUs (AMD EPYC, Intel Xeon).", "r²SCAN relaxation, 127 runs (165 atoms): 136 to 1,533 s each on 16 vCPUs (AMD EPYC, Intel Xeon).", "HSE06 single point, 4 runs (165 atoms): 758 to 1,166 s each on 16 vCPUs (Intel Xeon)."]}